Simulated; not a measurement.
{"material": "amorphous SiO₂/largely crystalline HfO₂ with an oxide layer of 75% P and 25% Ge", "family": "dipole layers between amorphous silica and largely crystalline hafnia", "design": {"dopant": "P", "codopant": "Ge", "share": 25}, "added_cations_1e14_per_cm2": {"Ge": 1.81, "P": 5.44}, "method": "Learned potentials made this structure. NEP89 quenched the two films, and PET-MAD relaxed them, and then, with every mass set to 25 u, melted the middle of the stack at 5000 K, held it at 3200 K for 4.5 ps, cooled it to 1400 K in 9 ps and then to 100 K, and relaxed it. r²SCAN at 500 eV (PAW, Γ point, dipole correction) then relaxed it for up to 12 steps, towards 0.12 eV/Å. Atoms tagged 0 stayed where the potentials put them, and those tagged 2 moved as one body. The undoped stacks' and crystalline oxides' values were calculated beforehand in the DFT code, with the same PAW files. A threshold shift is the vacuum step of a blank, which is the same stack with a layer of HfO₂, less this stack's. In trials with P alone, no chain of bonds joined the silica to the hafnia in 3 of 16 cells. The shift of such a cell is that of two separate faces with the oxide between them, and not of a bonded gate stack.", "check_against_measurements": "This method missed its check: for six elements, differences between mean shifts were 0.32 V off, where 0.25 was allowed and predicting no change gives 0.44. That supports a large change's direction, and not its size. The other quantities are unchecked. No measured shift was compared for Ge. No measured shift was compared for P.", "limits": "There is no silicon channel, gate metal or fixed charge, and the layer was put at the interface by hand. The potentials have no explicit long-range electrostatics. PET-MAD's energies favour large dipoles more than r²SCAN's do, so it probably exaggerates differences between layers. The slab's free faces can set its gap. The melt's height is fixed by an assumed volume for each oxide, which the added thickness mostly repeats.", "note": "This is one small glass. Its step scatters from glass to glass by 0.6 to 1.2 V, depending on the layer, so only the mean of many is a prediction. A state's shares are as the DFT code divides it among the atoms, and another division would give other shares.", "zero_of_the_shifts": "The blank only adds HfO₂ to HfO₂, which should shift nothing, yet its vacuum step lies 0.26 ± 0.05 V from that of the stack with no layer, for an unknown cause. So the zero of these shifts is unsure by about that much, and those from the blank were mostly more negative than the measured ones. This layer's mean shift is negative from the blank and positive from the stack with no layer, so the calculation doesn't show which way it moves a threshold.", "threshold_shift_of_all_cells_V": {"mean": -0.185, "standard_error": 0.107, "cells": 119, "mean_from_the_stack_with_no_layer": 0.08}, "r2SCAN": {"vacuum_step_hafnia_less_silica_eV": -2.322, "slab_gap_eV": 2.942, "highest_filled_state_shares": {"O": 0.93, "Si": 0.01, "Hf": 0.01, "P": 0.05, "Ge": 0.0}, "lowest_empty_state_shares": {"O": 0.42, "Si": 0.0, "Hf": 0.53, "P": 0.0, "Ge": 0.05}, "threshold_shift_V": 1.357, "largest_force_left_eV_per_angstrom": 0.725, "dopants": {"Ge": {"effective_coordination_number": 5.13, "oxygen_bond_angstrom": 1.858, "share_of_its_oxygens_on_Si": 0.0, "share_of_its_oxygens_on_Hf": 0.8}, "P": {"effective_coordination_number": 3.86, "oxygen_bond_angstrom": 1.536, "share_of_its_oxygens_on_Si": 0.23, "share_of_its_oxygens_on_Hf": 0.41}}, "Si_O_Si_bridges": 45, "oxygens_on_one_Si": 6, "O_O_bonds": 0}, "HSE06_on_that_structure": {"vacuum_step_hafnia_less_silica_eV": -2.447, "slab_gap_eV": 4.046}, "structure_from_the_learned_potentials": {"cell_angstrom": [10.5, 10.5, 30.0], "elements": "O Si Si Si O O O Si O O O O O O O Si O O Si Si O O Si O O Si O O Si O Si O Si O Si O O O Si O O O O O Si Si O O O Si O O O O Si O O Si O O O O O Si O Si O Si Si Si O O O O Hf O O O Hf Hf O Hf O Hf Hf O O Hf O O O O Hf O O O O Hf Hf O O O Hf O O Hf O O O O Hf O Hf Hf O O Hf Hf Hf O O O O O O O O O Hf O O Hf Hf Hf Hf O O O O Hf O O O O O O P O P O O O O O O Ge Ge O O P O P O P O O O P O O O", "tags": "000101011001010100111011011100010111100000010000100101010111101011000101121212111112222212121112122222221121222112121211212212111121221211222111111111111111111111111111111", "positions_angstrom": [[7.743, 0.365, 5.546], [9.655, 6.299, 8.165], [7.18, 1.645, 6.422], [8.302, 6.925, 10.908], [1.966, 5.513, 5.748], [2.849, 3.938, 9.753], [10.245, 7.582, 7.38], [2.081, 9.269, 10.362], [2.497, 1.602, 10.695], [6.762, 8.245, 5.352], [7.498, 1.3, 8.0], [0.822, 10.286, 10.663], [8.402, 5.485, 7.515], [6.118, 9.94, 12.015], [0.429, 5.288, 8.087], [9.738, 0.288, 13.385], [3.124, 0.401, 6.773], [3.268, 7.054, 7.511], [0.946, 8.103, 12.865], [2.913, 3.084, 11.139], [6.844, 6.707, 10.269], [9.973, 4.476, 5.795], [5.408, 6.475, 10.942], [4.966, 7.61, 11.96], [5.882, 6.712, 7.339], [9.484, 5.643, 13.338], [8.35, 8.377, 11.611], [7.527, 10.161, 9.979], [1.796, 0.036, 7.643], [5.55, 1.588, 6.222], [4.544, 6.226, 8.097], [1.526, 8.036, 11.316], [3.195, 3.532, 8.189], [9.346, 6.72, 9.692], [0.332, 2.95, 12.399], [0.178, 1.605, 13.284], [9.982, 4.122, 13.111], [1.057, 1.199, 8.537], [6.973, 10.341, 8.548], [4.412, 6.795, 5.213], [4.245, 4.676, 7.715], [9.366, 8.758, 5.361], [4.045, 2.17, 8.298], [4.369, 2.908, 11.839], [7.913, 9.271, 5.941], [8.308, 4.665, 6.117], [7.144, 5.593, 5.314], [2.264, 9.379, 8.688], [3.235, 5.774, 19.069], [2.872, 6.86, 5.933], [5.365, 10.351, 8.19], [4.431, 6.441, 9.678], [7.734, 9.245, 7.59], [3.575, 9.58, 10.967], [6.051, 6.814, 5.728], [0.013, 2.422, 10.837], [7.751, 3.126, 6.091], [7.649, 9.836, 11.527], [0.057, 9.396, 13.23], [3.782, 8.616, 15.775], [0.176, 6.726, 13.195], [1.903, 3.441, 7.177], [8.456, 5.877, 12.114], [0.908, 4.65, 6.654], [1.85, 3.566, 12.264], [4.699, 9.19, 12.077], [0.64, 10.018, 6.672], [0.274, 8.526, 6.18], [4.538, 0.976, 7.34], [0.989, 1.311, 10.156], [1.712, 7.989, 5.543], [8.636, 0.383, 12.198], [8.326, 6.029, 19.872], [2.18, 5.78, 22.966], [2.142, 4.083, 19.433], [10.154, 2.285, 22.76], [1.165, 8.016, 17.685], [2.181, 9.281, 22.969], [4.952, 2.139, 20.691], [4.688, 5.807, 20.628], [5.916, 0.399, 21.139], [10.055, 5.606, 20.704], [7.011, 9.029, 17.413], [3.647, 9.279, 24.366], [6.311, 0.536, 23.264], [7.426, 2.288, 22.967], [4.899, 5.786, 22.782], [6.311, 7.534, 23.265], [0.768, 0.862, 21.013], [4.942, 0.533, 24.739], [5.591, 2.519, 18.837], [7.757, 4.036, 24.783], [9.519, 9.739, 20.772], [3.64, 3.911, 20.749], [0.848, 3.875, 21.105], [7.424, 9.286, 22.97], [4.203, 5.623, 14.482], [3.647, 2.279, 24.366], [8.904, 2.285, 24.347], [10.196, 7.535, 24.714], [7.756, 0.537, 24.782], [10.152, 5.784, 22.759], [3.646, 5.78, 24.364], [4.898, 9.285, 22.783], [0.573, 7.456, 21.017], [2.015, 0.606, 19.172], [2.499, 7.529, 24.783], [6.214, 4.017, 21.092], [2.499, 4.03, 24.782], [4.942, 7.531, 24.74], [1.067, 0.53, 23.247], [4.689, 3.575, 15.966], [1.971, 7.35, 19.492], [1.067, 4.029, 23.245], [5.958, 0.679, 16.422], [2.498, 0.529, 24.787], [5.029, 9.427, 17.079], [8.904, 5.784, 24.347], [4.605, 2.063, 17.278], [2.729, 2.503, 18.368], [10.197, 4.031, 24.715], [8.237, 8.638, 19.922], [10.194, 0.534, 24.715], [4.942, 4.033, 24.741], [5.977, 7.515, 21.085], [4.9, 2.286, 22.784], [2.648, 9.256, 19.644], [8.705, 1.004, 20.784], [4.5, 9.217, 20.683], [3.431, 7.403, 21.007], [2.182, 2.278, 22.969], [7.061, 7.485, 18.852], [1.066, 7.531, 23.245], [8.903, 9.284, 24.347], [8.023, 10.493, 16.436], [7.426, 5.785, 22.968], [0.746, 5.595, 19.144], [8.861, 3.82, 20.89], [7.757, 7.534, 24.781], [6.311, 4.035, 23.265], [10.152, 9.284, 22.76], [6.894, 3.065, 11.585], [3.487, 0.828, 20.59], [5.117, 8.402, 18.862], [5.763, 3.679, 13.763], [7.84, 6.536, 17.105], [5.706, 3.649, 12.174], [8.124, 3.612, 18.388], [9.378, 2.81, 17.867], [1.303, 0.047, 17.271], [4.242, 9.564, 13.571], [3.869, 0.278, 17.923], [6.062, 5.561, 19.108], [5.347, 5.115, 11.794], [2.369, 0.054, 14.865], [7.409, 4.454, 19.785], [9.933, 2.295, 20.892], [6.953, 7.662, 14.996], [10.42, 2.517, 19.09], [3.063, 9.3, 14.57], [8.762, 1.409, 17.578], [7.51, 6.437, 15.609], [8.743, 5.844, 14.8], [0.423, 9.349, 17.593], [9.632, 9.232, 16.836], [10.116, 3.478, 16.8], [2.226, 8.158, 13.893], [5.156, 4.624, 14.928], [6.495, 5.179, 15.588], [0.141, 9.754, 19.119], [8.835, 0.3, 14.721]]}, "structure_after_r2SCAN": {"cell_angstrom": [10.5, 10.5, 30.0], "elements": "O Si Si Si O O O Si O O O O O O O Si O O Si Si O O Si O O Si O O Si O Si O Si O Si O O O Si O O O O O Si Si O O O Si O O O O Si O O Si O O O O O Si O Si O Si Si Si O O O O Hf O O O Hf Hf O Hf O Hf Hf O O Hf O O O O Hf O O O O Hf Hf O O O Hf O O Hf O O O O Hf O Hf Hf O O Hf Hf Hf O O O O O O O O O Hf O O Hf Hf Hf Hf O O O O Hf O O O O O O P O P O O O O O O Ge Ge O O P O P O P O O O P O O O", "tags": "000101011001010100111011011100010111100000010000100101010111101011000101121212111112222212121112122222221121222112121211212212111121221211222111111111111111111111111111111", "positions_angstrom": [[7.743, 0.365, 5.546], [9.655, 6.299, 8.165], [7.18, 1.645, 6.422], [8.296, 6.815, 10.888], [1.966, 5.513, 5.748], [2.822, 3.904, 9.756], [10.245, 7.582, 7.38], [2.114, 9.189, 10.327], [2.506, 1.524, 10.668], [6.762, 8.245, 5.352], [7.498, 1.3, 8.0], [0.849, 10.186, 10.658], [8.402, 5.485, 7.515], [6.147, 9.983, 11.936], [0.429, 5.288, 8.087], [9.924, 0.004, 13.377], [3.124, 0.401, 6.773], [3.268, 7.054, 7.511], [1.138, 7.849, 12.754], [2.902, 3.01, 11.111], [6.857, 6.454, 10.282], [9.973, 4.476, 5.795], [5.406, 6.396, 10.957], [5.092, 7.61, 11.935], [5.882, 6.712, 7.339], [9.612, 5.464, 13.251], [8.231, 8.257, 11.6], [7.616, 10.157, 9.958], [1.796, 0.036, 7.643], [5.55, 1.588, 6.222], [4.544, 6.226, 8.097], [1.625, 7.866, 11.178], [3.195, 3.532, 8.189], [9.353, 6.737, 9.683], [0.372, 2.748, 12.436], [0.3, 1.374, 13.292], [9.977, 3.897, 13.145], [1.057, 1.199, 8.537], [6.973, 10.341, 8.548], [4.412, 6.795, 5.213], [4.245, 4.676, 7.715], [9.366, 8.758, 5.361], [4.045, 2.17, 8.298], [4.377, 2.84, 11.77], [7.913, 9.271, 5.941], [8.308, 4.665, 6.117], [7.144, 5.593, 5.314], [2.264, 9.379, 8.688], [3.861, 4.829, 18.995], [2.872, 6.86, 5.933], [5.365, 10.351, 8.19], [4.432, 6.422, 9.688], [7.734, 9.245, 7.59], [3.601, 9.518, 10.935], [6.051, 6.814, 5.728], [0.002, 2.277, 10.88], [7.751, 3.126, 6.091], [7.685, 9.777, 11.502], [0.222, 9.122, 13.095], [4.078, 8.312, 15.58], [0.376, 6.46, 13.107], [1.903, 3.441, 7.177], [8.585, 5.759, 12.059], [0.908, 4.65, 6.654], [1.855, 3.437, 12.274], [4.758, 9.184, 12.014], [0.64, 10.018, 6.672], [0.274, 8.526, 6.18], [4.538, 0.976, 7.34], [0.995, 1.215, 10.154], [1.712, 7.989, 5.543], [8.716, 0.193, 12.297], [8.93, 5.171, 19.867], [2.828, 4.874, 22.888], [2.762, 3.146, 19.352], [10.801, 1.379, 22.681], [1.633, 7.07, 17.674], [2.829, 8.375, 22.89], [5.618, 1.203, 20.597], [5.292, 4.865, 20.542], [6.576, -0.511, 21.068], [10.684, 4.722, 20.625], [7.64, 8.33, 17.618], [4.295, 8.374, 24.288], [6.959, -0.369, 23.186], [8.074, 1.382, 22.888], [5.546, 4.88, 22.704], [6.959, 6.628, 23.186], [1.432, -0.016, 20.933], [5.59, -0.372, 24.66], [6.262, 1.575, 18.74], [8.405, 3.131, 24.705], [10.181, 8.882, 20.715], [4.275, 2.969, 20.658], [1.494, 2.992, 21.047], [8.072, 8.38, 22.891], [4.431, 4.882, 15.026], [4.294, 1.373, 24.288], [9.551, 1.379, 24.269], [10.844, 6.629, 24.635], [8.403, -0.368, 24.704], [10.8, 4.878, 22.681], [4.294, 4.874, 24.286], [5.546, 8.379, 22.705], [1.234, 6.539, 20.94], [2.677, -0.322, 19.076], [3.146, 6.623, 24.704], [6.856, 3.095, 21.02], [3.147, 3.124, 24.704], [5.59, 6.625, 24.661], [1.715, -0.376, 23.169], [5.345, 2.602, 15.848], [2.601, 6.41, 19.394], [1.715, 3.124, 23.166], [6.537, -0.263, 16.3], [3.146, -0.377, 24.709], [5.657, 8.442, 16.879], [9.551, 4.878, 24.268], [5.235, 1.098, 17.208], [3.386, 1.573, 18.294], [10.845, 3.126, 24.637], [8.901, 7.728, 20.002], [10.842, -0.372, 24.636], [5.59, 3.127, 24.662], [6.606, 6.632, 20.977], [5.547, 1.381, 22.705], [3.216, 8.325, 19.596], [9.351, 0.138, 20.727], [5.085, 8.316, 20.576], [4.062, 6.48, 20.929], [2.829, 1.372, 22.89], [7.622, 6.685, 18.941], [1.714, 6.625, 23.166], [9.55, 8.378, 24.268], [8.604, 9.736, 16.531], [8.073, 4.879, 22.889], [1.371, 4.666, 19.068], [9.497, 2.936, 20.827], [8.405, 6.628, 24.703], [6.959, 3.13, 23.187], [10.8, 8.378, 22.681], [6.839, 3.202, 11.192], [4.157, -0.127, 20.511], [5.634, 7.441, 18.742], [5.983, 3.364, 13.574], [8.277, 5.801, 17.126], [5.711, 3.602, 12.022], [8.846, 2.9, 18.286], [10.028, 1.98, 17.81], [2.034, -0.969, 17.227], [4.316, 9.552, 13.511], [4.561, -0.678, 17.892], [6.68, 4.659, 19.063], [5.243, 5.099, 11.926], [2.356, -0.347, 14.86], [8.046, 3.591, 19.721], [10.576, 1.422, 20.815], [6.734, 7.012, 15.53], [11.096, 1.717, 19.022], [3.221, 9.033, 14.505], [9.33, 0.598, 17.706], [7.68, 5.835, 15.735], [8.829, 5.786, 14.681], [1.009, 8.455, 17.524], [10.263, 8.459, 16.68], [10.751, 2.504, 16.664], [2.472, 7.877, 13.712], [5.511, 3.896, 15.015], [6.926, 4.458, 15.555], [0.689, 8.948, 19.005], [9.183, -0.182, 14.794]]}, "run_times": ["melt and quench of 2 cells with the learned potential PET-MAD, 64 runs (171 atoms): 2,592 to 8,457 s each on 4 vCPUs (AMD EPYC, Intel Xeon).", "r²SCAN relaxation, 127 runs (171 atoms): 116 to 1,870 s each on 16 vCPUs (AMD EPYC, Intel Xeon).", "HSE06 single point, 4 runs (171 atoms): 499 to 594 s each on 16 vCPUs (AMD EPYC)."]}